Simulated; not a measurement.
{"formula": "Ag2CdGeS4", "space_group": "Pmn2_1", "property": "barrier to an ion's migration", "of": {"ion": "Ag", "charge": 1, "mechanism": "interstitial", "path": "the easiest"}, "method": {"name": "HSE06 in a supercell, on paths from nudged elastic bands in the learned potential PET-MAD", "program": "The DFT code, with UPET 0.3.1 and ASE 3.30 for the paths", "known_error": "In our tests on 21 barriers of charged defects in insulators, nearly all of them vacancies, HSE06 missed the measured one by 0.16 eV on average and was too low in 17, where r²SCAN missed by 0.13 eV."}, "notes": ["The barrier is the least energy, above the lowest form of one isolated interstitial, at which the hops that were found join into an endless path. The energy to make the interstitial, its binding to other defects, and zero-point motion are left out.", "The supercell has 64 atoms and repeats every 12.5 Å, with the crystal's lattice held. The interstitial is made by adding Ag⁺, against a uniform background charge, so no polaron goes with it. The lattice is r²SCAN's, and HSE06's own could give another barrier. The potential has no notion of charge, so its own energies may be those of another charge.", "The potential's own values, the hops' lengths and the size corrections come from structures that the learned potential PET-MAD relaxed and DFT didn't. The potential was trained on r²SCAN, and has no notion of charge.", "Each energy has its own size correction, for the strain between the defect and its periodic copies, which the potential finds in a cell of 256 atoms.", "HSE06 samples the supercell's whole zone with one special k-point.", "Fixed settings of the search for hops, unless a run says otherwise: BFGS relaxes the defect's forms to 0.015 eV/Å or for 150 steps, whichever comes first. A band starts with 5 to 9 images between its ends, and has springs of 1 eV/Å² and the improved tangent. FIRE moves it to 0.3 eV/Å or for 25 steps, and then, with its top image climbing and looser limits for the others, to 0.04 eV/Å or for 80 steps. A band that passes a resting place is split there. A top image that hasn't settled is then moved on its own, by BFGS. A hop is given up if its ends relax to other places, if over 0.12 eV/Å is left on its top image, or if an atom jumps over 2.2 Å between images. In a larger cell BFGS relaxes each form and saddle to 0.01 eV/Å or for 110 steps, with a saddle kept from moving along its band. Any band still running 120 minutes into the search is stopped, and so is any relaxation at 180 minutes.", "Fixed settings of DFT's correction of a hop: it takes up to 10 quasi-Newton steps, which start from the potential's force constants and move no atom over 0.2 Å. They end once the next is predicted to change the energy by under 0.02 eV, or 0.06 after the last that is allowed, and that change is added. A saddle whose first forces reach 0.15 eV/Å (rms) is also tested by a step off it, if any step is left. HSE06 takes its own such steps after the semilocal functional's, from that one's geometry and force constants wherever it has settled the cell.", "The remaining notes are on the crystal's structure and ground state.", "r²SCAN puts Cu's and Ag's filled d levels too high, so such a compound's gap is typically 0.6 to 1.1 eV too narrow, and can close."], "caution": "Some of these results are doubtful; see the notes after them.", "structure": {"cell": {"a": 7.79, "b": 7.096, "c": 6.656}, "sites": [["Ag", "4b", 0.242, 0.1725, 0], ["Cd", "2a", 0, 0.3583, 0.4812], ["Ge", "2a", 0, 0.6734, 0.9847], ["S", "2a", 0, 0.3809, 0.8657], ["S", "2a", 0, 0.68, 0.319], ["S", "4b", 0.2317, 0.8308, 0.8778]], "relaxed_in": "r²SCAN", "starting_structure": "a calculated one from the Materials Project"}, "values": {"barrier_eV": 0.22, "path_crosses_the_crystal": "in the ac plane", "hops_calculated_in_DFT": [{"between": "form A and form A", "atoms_move_by_Å": [3.12, 2.69], "saddle_above_the_lowest_form_eV": 0.22}], "energy_above_the_lowest_form_eV": {"form A": 0.0, "form B": 0.1}, "neighbours_of_the_ion_that_moves_farthest": {"at_the_limiting_saddle": "3 S at 2.51 to 2.69 Å and 1 Cd at 2.99 Å", "nearest_other_atom_there": "Ag at 2.82 Å", "nearest_S_there_had_they_not_moved": "2.30 to 2.75 Å"}, "size_correction_in_the_barrier_eV": 0.01, "by_the_learned_potential_alone": {"barrier_eV": 0.22, "energies_along_the_limiting_hop_without_size_correction_eV": [0.0, 0.1, 0.21, 0.17, 0.13, 0.08, 0.0], "limiting_hop_bows_by_Å": 0.2}}, "ground_state": {"method": "r²SCAN", "program": "dft", "energy_above_hull_meV_per_atom": 0, "magnetic_order": "none"}, "notes_on_the_results": {"notes": ["As the potential relaxes it, without DFT, the interstitial can rest in several forms. Form A is at (0.00, 0.03, 0.66), with 5 S at 2.77 to 2.91 Å and 1 Cd at 2.91 Å. Form B, which is 0.12 eV higher, is a pair of Ag atoms 2.78 Å apart, in place of one on a site of Ag. Form C, which is 0.21 eV higher, is a pair of Ag atoms 2.71 Å apart, in place of one on a site of Ag. Form D, which is 0.25 eV higher, is at (0.00, 0.00, 0.23), with 3 S at 2.54 to 2.64 Å and 1 Ge at 3.02 Å.", "For comparison, r²SCAN by the DFT code puts the limiting saddle 0.24 eV above the same form of the interstitial, with the same correction for the cell's size, where HSE06 has 0.22. The semilocal functional's forces were already small for the interstitial, which it left as the potential had relaxed it.", "On the interstitial as the potential had relaxed it, HSE06 found forces of 0.11 eV/Å (rms), and took 1 step, which moved atoms by up to 0.13 Å. On the saddle as r²SCAN had relaxed it, HSE06 found forces of 0.10 eV/Å (rms), and took 1 step, which moved atoms by up to 0.09 Å.", "HSE06's barrier was sought only for the easiest path. In the semilocal functional, the easiest path takes 0.24 eV, and joining hops into one network in all three directions takes 0.34 eV, by a calculation that rests partly on structures which only the potential relaxed.", "In the supercell the potential has 0.21 eV for the saddle that limits its own easiest path, and on the same structures, with no atom moved, a second potential, PET-OMat, has 0.23 eV.", "The search follows a limited number of forms and hops, and can miss a lower path. Of 40 candidate hops, 20 were followed to a saddle, and 9 of those proved to be several hops in a row."]}, "run_times": {"this_property": ["HSE06 single point, 7 runs: from 12 s (16 atoms, 8 k-points) to 82 s (65 atoms, 1 k-point, charged cell) on 16 vCPUs (AMD EPYC), summing to 6.8 min.", "r²SCAN single point, 5 runs: from 8 s (16 atoms, 8 k-points) to 51 s (65 atoms, 1 k-point, charged cell) on 4 vCPUs (Intel Xeon), summing to 3.2 min.", "The learned potential PET-MAD, relaxations and nudged elastic bands for an interstitial's hops (65 atoms, at least 20 paths, minima and saddles relaxed again with 257 atoms): 25 min on 16 vCPUs (AMD EPYC).", "The learned potential PET-MAD, finite-difference Hessian to precondition DFT's steps, 3 runs (65 atoms): 42 to 64 s each on 4 vCPUs (AMD EPYC), summing to 2.8 min.", "Together these used 9.0 vCPU-hours."]}}